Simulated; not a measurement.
{"formula": "Ba6P2NS", "space_group": "P2_1/c", "property": "electric field gradients and quadrupole couplings", "method": {"name": "r²SCAN+rVV10", "program": "dft", "known_error": "In our tests on 74 crystals, none a known magnet or with a U, 83 quadrupole couplings lay typically 10% from the measured ones, but small ones can be far off, and in four salts with nearly degenerate d orbitals Fe's Mössbauer splittings were mostly 1.6 to 3 times too large."}, "notes": ["The gradients are for atoms at rest. Vzz is the tensor's principal value of largest size. A coupling is the size of eQVzz/h, for the isotope's tabulated quadrupole moment Q (Stone, IAEA, INDC(NDS)-0833, 2021). A site's number counts its element's sites in the structure's order.", "At Ba1, Ba2, Ba3, P and S, a coarser mesh of k-points may change the gradient by up to a quarter, or by 0.04 × 10²¹ V/m² where it is small.", "The gradients are those of the magnetic state, whose order, uneven filling of the orbitals or slight distortion can give a site a gradient or an asymmetry that the structure's symmetry forbids. Where it makes a site's atoms differ, the largest is given. An NQR line leaves out the hyperfine field of that order, which would split it."], "caution": "Some of these results are doubtful; see the notes after them.", "structure": {"cell": {"a": 7.356, "b": 8.342, "c": 13.063, "beta": 124.1}, "sites": [["Ba", "4e", 0.0986, 0.2047, 0.4348], ["Ba", "4e", 0.2348, 0.6733, 0.434], ["Ba", "4e", 0.3656, 0.0473, 0.233], ["P", "4e", 0.2023, 0.0975, 0.7479], ["N", "2a", 0, 0, 0], ["S", "2d", 0.5, 0, 0.5]], "relaxed_in": "r²SCAN+rVV10", "starting_structure": "a calculated one from the Alexandria database"}, "values": {"sites": {"Ba1": {"Vzz_1e21_V_per_m2": -18.7, "asymmetry": 0.36, "isotope": "137Ba", "quadrupole_coupling_size_MHz": 107, "highest_NQR_line_MHz": 54.6}, "Ba2": {"Vzz_1e21_V_per_m2": -15.6, "asymmetry": 0.17, "isotope": "137Ba", "quadrupole_coupling_size_MHz": 89.3, "highest_NQR_line_MHz": 44.8}, "Ba3": {"Vzz_1e21_V_per_m2": 16.5, "asymmetry": 0.46, "isotope": "137Ba", "quadrupole_coupling_size_MHz": 94.4, "highest_NQR_line_MHz": 48.8}, "P": {"Vzz_1e21_V_per_m2": -1.45, "asymmetry": 0.87}, "N": {"Vzz_1e21_V_per_m2": 0.87, "asymmetry": 0.42, "Vzz_axis": "at 65° to its shortest bond (to Ba)", "isotope": "14N", "quadrupole_coupling_size_MHz": 0.43, "highest_NQR_line_MHz": 0.367}, "S": {"Vzz_1e21_V_per_m2": -1.49, "asymmetry": 0.98, "isotope": "33S", "quadrupole_coupling_size_MHz": 2.49, "highest_NQR_line_MHz": 1.43}}}, "ground_state": {"method": "r²SCAN+rVV10", "program": "dft", "energy_above_hull_meV_per_atom": 84, "magnetic_order": "ferromagnetic", "kind_of_order_is_decided_in_this_method": false}, "notes_on_the_results": {"notes": ["By Löwdin's projections, N's p orbital along the axis of Vzz holds 1.37 electrons, and the two across it 1.40 each on average. These counts move charge from anions to cations, so they compare only between sites with like neighbours, and to about 0.03 electron. In our tests an imbalance of under 0.2 electron followed the gradient poorly.", "Where the asymmetry is near 1, Vzz's sign and axis say little.", "The remaining notes are on the crystal's structure and ground state.", "The magnetic order is undecided, since a rougher run with opposed spins, which are slight within the atomic spheres, ended near or below parallel spins and wasn't followed up. DFT often gives a metal weak moments that the real one lacks, so this one's may not be real."]}, "run_times": {"this_property": ["r²SCAN+rVV10 single point with electric field gradients, 2 runs (20 atoms, spin-polarised): 47 s (140 k-points) and 75 s (300 k-points) on 16 vCPUs (AMD EPYC).", "r²SCAN+rVV10 single point (20 atoms, 140 k-points, spin-polarised): 1.7 min on 16 vCPUs (AMD EPYC).", "Together these used 59 vCPU-minutes."]}}